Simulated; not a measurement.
{"molecule": "SnCp2", "what": "The cross section and rate for the ionisation of bis(cyclopentadienyl)tin by electrons, with its polarisability, in the gas", "formula": "C10H10Sn", "ligands": {"Cp": "cyclopentadienyl"}, "about": "Each species is calculated as one molecule in vacuum, in its lowest form found. Molecules are chosen to fill series, and some have never been made.", "series": ["The ions of MCp2, in the gas", "The ions of SnX2, in the gas", "The ions of SnCp₂₋ₙ(OH)ₙ, in the gas"], "method": {"structure": "The lowest form found of the neutral, a singlet, from starts that the learned potential OrbMol-v2 proposed. It was relaxed in ωB97X-D3(BJ), in PySCF.", "cross_section": "The binary-encounter-Bethe (BEB) model of Kim and Rudd (Phys. Rev. A 50, 3954), a formula with no fitted constant, on the binding and kinetic energies of Hartree–Fock orbitals from PySCF 2.15.1. Those are in def2-TZVP. The level with the largest share (99%) of the orbital that ωB97X-D3(BJ)'s ion lacks is moved to ωB97M-V's vertical ionisation energy, as is any that lies above that, and the others keep Hartree–Fock's energies, which are often too deep. The rates depend strongly on those levels, so they're rougher than the peak. It's the total over all the ions that a collision gives, but leaves out excitation followed by autoionisation. Orbitals of like energies are listed together. Atoms beyond Ne have that basis uncontracted, and SBKJC core potentials, after Huo and Kim (Chem. Phys. Lett. 319, 576). Ionisation from those cores is left out.", "on_G₀W₀'s_levels": "The same sum, on ωB97X-D3(BJ)'s orbitals in that basis, with their binding energies from PySCF's G₀W₀ (density-fitted, by analytic continuation), and with no level moved. Each estimates a band of the photoelectron spectrum, without spin–orbit coupling, though beyond about 20 eV a real band often breaks up into satellites. Levels that DFT puts deeper than 40 eV only keep DFT's energies, and are marked so. A level's make-up is Löwdin's, in the free atoms' orbitals.", "dipole_and_polarisability": "ωB97M-V without its VV10 term, in PySCF, with all electrons in x2c-TZVPPall and diffuse functions. The polarisability is the electronic part alone, from the dipole in small static fields."}, "checks_against_measurements": ["On 13 measured peak cross sections of main-group molecules (etchants, CO2 and halides of Si, Ga, Ge and Sn), BEB on Hartree–Fock's levels is off by a mean of 1.54 Å² (20.6%), and it misses the limits that were set beforehand (20% in values, 50% in their differences, and 85% of those with the right sign). Its mean signed error is -9.8%, and its largest is 3.71 Å². Its differences between related molecules are 38% off, and 10 of the 11 that are clearly not zero have the right sign. On those 13, BEB on G₀W₀'s levels is off by 22.7%, and misses the limits too. On 7 more (alcohols, oxides of nitrogen and C2H2), which are too few to judge, the two are off by 12.5% and 20.6%, or 16.1% and 19.5% with a rough value for SiMe4.", "The rates, and the cross sections away from the peak, aren't checked.", "On 240 measured photoelectron bands up to 20 eV, of 50 small closed-shell molecules with no metal (matched in order), G₀W₀ is off by a mean of 0.24 eV (1.6%) and at most 1.0 eV, which passes the limit of 3% that was set beforehand. On 58 measured first bands of closed shells, many with heavy atoms, G₀W₀ is off by a mean of 0.15 eV (1.3%) and at most 0.5 eV, which passes the limit of 3% that was set beforehand. Radicals' aren't checked.", "On 16 measured polarisabilities (of hydrides, halides, three metallocenes and OsO4), ωB97M-V is off by a mean of 0.31 Å³ (3.6%), which passes the limit of 6% that was set beforehand, as do its trends. It had no case like this one, so this counts as unchecked."], "vertical_ionisation_energy_eV": {"ωB97M-V": 7.94, "PBE0-D3(BJ)": 7.65, "r²SCAN-D4": 7.52, "B2GP-PLYP-D3(BJ)": 7.76}, "Hartree–Fock_orbitals_[binding_eV,kinetic_eV,electrons]": [[8.0, 29.0, 4, "moved to the ionisation energy"], [9.3, 17.5, 2], [9.3, 23.2, 2], [9.4, 25.9, 2], [14.2, 36.6, 8], [14.5, 26.6, 2], [14.9, 31.0, 2], [14.9, 34.2, 6], [17.0, 15.5, 2], [19.1, 25.8, 4], [20.0, 35.5, 8], [26.0, 40.9, 8], [31.7, 37.4, 4], [305.6, 435.9, 20]], "BEB_cross_section_Å²": {"8 eV": 0.0272, "10 eV": 1.41, "12 eV": 3.52, "15 eV": 6.34, "20 eV": 11.7, "30 eV": 19.6, "50 eV": 25.5, "70 eV": 26.4, "100 eV": 25.2, "200 eV": 19.5, "500 eV": 11.2, "1000 eV": 6.77}, "its_peak": {"eV": 68, "Å²": 26.4}, "BEB_rate_coefficient_for_Maxwellian_electrons_m³_per_s": {"kT = 2 eV": {"value": 1.7e-15, "with_the_methods'_highest_and_lowest_ionisation_energies": [1.7e-15, 2e-15]}, "kT = 3 eV": {"value": 9.9e-15, "with_the_methods'_highest_and_lowest_ionisation_energies": [9.9e-15, 1.1e-14]}, "kT = 5 eV": {"value": 4.9e-14, "with_the_methods'_highest_and_lowest_ionisation_energies": [4.9e-14, 5.3e-14]}, "kT = 10 eV": {"value": 2.1e-13, "with_the_methods'_highest_and_lowest_ionisation_energies": [2.1e-13, 2.2e-13]}}, "on_G₀W₀'s_levels": {"G₀W₀_levels_[binding_eV,kinetic_eV,electrons,make-up]": [[8.0, 31.0, 4, "99% C 2p"], [9.2, 20.5, 2, "51% C 2p, 23% Sn 5p"], [9.2, 25.4, 4, "72% C 2p"], [12.8, 37.1, 8, "78% C 2p"], [13.2, 24.5, 2, "86% C 2p"], [13.3, 35.1, 6, "71% C 2p, 26% H 1s"], [13.5, 35.1, 2, "70% C 2p, 26% H 1s"], [15.2, 15.6, 2, "60% C 2p, 35% Sn 5s"], [17.2, 26.3, 4, "58% C 2p, 30% H 1s"], [17.7, 36.2, 8, "48% C 2p, 25% C 2s"], [22.1, 41.6, 8, "55% C 2s, 30% C 2p"], [26.5, 37.8, 4, "64% C 2s, 24% C 2p"], [279.6, 435.4, 20, "99% C 1s", "DFT's"]], "BEB_cross_section_Å²": {"8 eV": 0.0206, "10 eV": 1.44, "12 eV": 3.5, "15 eV": 7.18, "20 eV": 13.6, "30 eV": 22.5, "50 eV": 28.9, "70 eV": 29.7, "100 eV": 28.2, "200 eV": 21.7, "500 eV": 12.4, "1000 eV": 7.46}, "its_peak": {"eV": 66, "Å²": 29.7}, "BEB_rate_coefficient_for_Maxwellian_electrons_m³_per_s": {"kT = 2 eV": 1.8e-15, "kT = 3 eV": 1.1e-14, "kT = 5 eV": 5.5e-14, "kT = 10 eV": 2.4e-13}, "agreement": "Its first level, at 7.91 eV, is within 1% of ωB97M-V's vertical ionisation energy without its spin–orbit shift. Its peak is 12% above that on Hartree–Fock's levels, and its rate at kT = 3 eV is 8% above theirs."}, "in_ωB97M-V": {"dipole_moment_D": 0.36, "mean_polarisability_Å³": 23.5}, "atoms_in_ωB97X-D3(BJ)_Å": "Sn 0.000 0.000 0.000; C 2.227 1.206 0.418; C 2.163 0.782 -0.945; C 2.419 -0.620 -0.973; C 2.661 -1.047 0.358; C 2.544 0.068 1.211; H 2.116 2.231 0.773; H 2.003 1.425 -1.812; H 2.455 -1.243 -1.868; H 2.872 -2.072 0.668; H 2.657 0.063 2.297; C -1.317 0.986 -1.932; C -1.156 2.003 -0.939; C -2.091 1.740 0.102; C -2.828 0.584 -0.250; C -2.357 0.118 -1.496; H -0.784 0.929 -2.882; H -0.482 2.859 -1.001; H -2.224 2.340 1.004; H -3.606 0.116 0.355; H -2.716 -0.763 -2.031", "run_times": ["ωB97X-D3(BJ) relaxations of a neutral species, with its vibrations, and its single points in four functionals and with spin–orbit coupling, and its ions at that structure, its Hartree–Fock orbitals and its dipole in small fields, in PySCF (21 atoms): 1,313 s on 16 vCPUs (AMD EPYC).", "ωB97X-D3(BJ) single points of a neutral and its cation, with the neutral's Hartree–Fock orbitals and G0W0 levels, in PySCF (21 atoms): 266 s on 16 vCPUs (Intel Xeon)."]}